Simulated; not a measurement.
{"material": "amorphous Y₀.₆Mg₀.₄O₁.₃ on 4H-SiC", "family": "amorphous insulators on GaN and silicon carbide", "design": {"channel": "4H-SiC", "host": "Y", "guest": "Mg", "share": 0.4, "nitrogen": 0}, "what": "band alignment of amorphous Y₀.₆Mg₀.₄O₁.₃ on 4H-SiC(0001)", "method": "The line-up is the mean of 10 stacks in r²SCAN, and the insulator's edges are the median of 6 vibrating cells in dielectric-dependent PBE0. All were quenched with the learned potential PET-MAD. The channel's edges are HSE06's, with spin–orbit coupling. The code is our DFT code, but for the channel's lattice and spin–orbit shift and the permittivity, which are VASP's. The interfaces are abrupt, with no interlayer. A stack has a gap if r²SCAN gives it over 0.3 eV at its one k-point. The others are averaged in, and the barriers are unsound if they are the majority. The optical permittivity is from r²SCAN in VASP.", "check_against_measurements": {"summary": "Barriers for holes were compared with 18 photoemission values from three groups, mostly of simple oxides on GaN. A change of insulator within one group's values was 0.63 eV off, against 1.03 eV for predicting no change, but among the metal oxides alone it was hardly better than predicting no change. Barriers for electrons failed the same check (1.6 eV off, no better than no change), and oxynitrides, the interface's own dipole and the other properties are unchecked.", "properties": {"barrier for holes": {"bar": "missed, with an error in a change of 0.63 eV, where 0.5 was allowed and predicting no change gives 1.03", "least_change_taken_as_resolved": "0.65 eV"}}, "failed": {"barrier for electrons": "an error in a change of 1.63 eV, against a bar of 0.50 and 1.60 for predicting no change"}}, "known_limit": "Against 12 measured cases on GaN and SiC, ten of this method's conduction edges were within about 0.8 eV, as often high as low. MgO's was about 3 eV too low, and that of an oxide of Al and Ti 1.5 eV too high. So a change in the barrier for electrons between insulators was no better than predicting none.", "caveats": ["By our own rule, a cell is partly crystallised if its cations' strongest Bragg peak is over half a perfect crystal's. Glassy ones have 0.15 to 0.4 of it, and some lie between.", "The hybrid's gaps of these glasses can miss those of real films by about 2 eV either way. Silica's is 9.9 eV against a measured 8.9 (Afanas'ev and Stesmans, 2000), and MgO's barriers on GaN are 2.3 eV for holes and 0.1 for electrons, against a measured 1.2 and 2.8 (Supardan and colleagues, 2019)."], "percent_of_stacks_with_a_gap": 100.0, "channel_gap_ev": 3.137, "values": {"electron_barrier_ev": 0.072, "hole_barrier_ev": 2.368, "insulator_gap_ev": 5.578, "density_g_cm3": 4.357, "optical_permittivity": 3.51}, "standard_errors_of_sampling": {"electron_barrier_ev": 0.16, "hole_barrier_ev": 0.144, "insulator_gap_ev": 0.069, "density_g_cm3": 0.023, "optical_permittivity": 0.009}, "partly_crystallised_but_counted_with_the_rest": {"stacks": "0 of 10", "cells_of_the_glass": "0 of 6"}, "definitions": "The barrier for holes is the channel's valence edge less the insulator's, and that for electrons is the insulator's conduction edge less the channel's. By our own rule, the glass's valence edge passes over one filled level for every 20 anions, which in oxides usually puts it 0.2 to 0.7 eV under the highest, and with nitrogen can put it further. Its conduction edge passes over up to as many empty levels that are spread over fewer than ten atoms.", "run_times": ["r²SCAN and HSE06 on the channel's crystal in our DFT code (8 atoms): 8 s on 16 vCPUs (Intel Xeon).", "melt, quench and vibrations of the glass with PET-MAD, 6 runs (108 atoms): 1,832 to 1,926 s each on 4 vCPUs (AMD EPYC).", "r²SCAN relaxation of the glass in our DFT code, 6 runs (108 atoms): 109 to 269 s each on 16 vCPUs (AMD EPYC, Intel Xeon).", "levels of the glass in our DFT code, once with HSE06 and twice with dielectric-dependent PBE0, 6 runs (108 atoms): 342 to 834 s each on 16 vCPUs (AMD EPYC, Intel Xeon).", "melt and quench of the insulator on the channel with PET-MAD, 10 runs (279 atoms): 917 to 1,557 s each on 16 vCPUs (AMD EPYC, Intel Xeon).", "r²SCAN relaxation of the stack in our DFT code, 10 runs (375 atoms): 253 to 888 s each on 16 vCPUs (AMD EPYC, Intel Xeon)."]}